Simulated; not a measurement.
{"formula": "Rb2K2Au2O", "space_group": "Immm", "property": "electric field gradients and quadrupole couplings", "method": {"name": "r²SCAN", "program": "dft", "known_error": "These runs use's own PAW data, which differ from the ground state's."}, "notes": ["The gradients are for atoms at rest. Vzz is the tensor's principal value of largest size. A coupling is the size of eQVzz/h, for the isotope's tabulated quadrupole moment Q (Stone, IAEA, INDC(NDS)-0833, 2021).", "Spin–orbit coupling is left out, which can move the gradients at and beside Au. In our tests it moved some heavy elements' by next to nothing, and Bi's in Bi₂Se₃ by over half.", "The remaining notes are on the crystal's structure and ground state.", "In an intermetallic compound, boride, carbide or silicide of a transition metal, the gap in r²SCAN can be too wide as well as too narrow."], "caution": "Some of these results are doubtful; see the notes after them.", "values": {"sites": {"Rb": {"Vzz_1e21_V_per_m2": -8.53, "asymmetry": 0.8, "isotope": "87Rb", "quadrupole_coupling_size_MHz": 27.5, "highest_NQR_line_MHz": 15.2}, "K": {"Vzz_1e21_V_per_m2": -5.32, "asymmetry": 0.24, "isotope": "39K", "quadrupole_coupling_size_MHz": 7.75, "highest_NQR_line_MHz": 3.91}, "Au": {"Vzz_1e21_V_per_m2": -2.4, "asymmetry": 0.6, "Vzz_axis": "along a", "isotope": "197Au", "quadrupole_coupling_size_MHz": 31.8, "highest_NQR_line_MHz": 16.8}, "O": {"Vzz_1e21_V_per_m2": -0.39, "asymmetry": 0.66, "isotope": "17O", "quadrupole_coupling_size_MHz": 0.241, "highest_NQR_line_MHz": 0.067}}}, "structure": {"cell": {"a": 4.255, "b": 7.237, "c": 14.688}, "sites": [["Rb", "4g", 0, 0.2483, 0], ["K", "4i", 0, 0, 0.3269], ["Au", "4j", 0.5, 0, 0.1569], ["O", "2c", 0.5, 0.5, 0]], "relaxed_in": "r²SCAN", "starting_structure": "a calculated one from the Alexandria database"}, "ground_state": {"method": "r²SCAN", "program": "dft", "energy_above_hull_meV_per_atom": 64, "magnetic_order": "none"}, "notes_on_the_results": {"notes": ["By Löwdin's projections in the DFT code, Au's d orbitals hold 9.96 electrons, and dxy + dx²−y² − (dxz + dyz)/2 − dz² is 0.00, with z along the axis of Vzz. These counts move charge from anions to cations, so they compare only between sites with like neighbours, and to about 0.03 electron. A positive imbalance makes Vzz more positive, but uneven p orbitals, which aren't counted, often outweigh it.", "The gradient at Au is less sure than the known error says. Those of linear gold(I) were 11 to 38% too small, and those of square-planar gold(III) up to 1.9 mm/s off, most of all where the measured one is near zero.", "Where the asymmetry is near 1, Vzz's sign and axis say little."]}, "run_times": {"this_property": ["r²SCAN single point with electric field gradients (7 atoms, 200 k-points): 17 s on 4 vCPUs (Intel Xeon).", "r²SCAN single point (7 atoms, 200 k-points): 25 s on 4 vCPUs (Intel Xeon).", "Together these used 2.8 vCPU-minutes."]}}